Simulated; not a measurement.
{"formula": "Cs2Sr2IrO6", "space_group": "C2/m", "property": "band gap", "method": {"name": "HSE06, without phonons or spin–orbit coupling", "program": "dft", "known_error": "In our one test on a magnet of a 4d or 5d metal HSE06's gap was about 2 eV wider than the measured one, and in 44 magnetic insulators of 3d metals it missed by 0.7 eV on average."}, "notes": ["Whether the gap is direct is judged in the zone of the magnetic cell, which is twice as large as the crystal's primitive cell and folds its bands.", "Spin–orbit coupling, which is left out, may change this gap.", "The remaining notes are on the crystal's structure and ground state.", "The magnetic orders were compared without spin–orbit coupling, which is strong on Ir, and can change which is lowest.", "r²SCAN can choose the wrong magnetic order, or give one to a crystal that really has none."], "values": {"band_gap_eV": 2.33, "gap_type": "indirect, but nearly direct", "least_direct_gap_eV": 2.34, "band_gap_with_spin_orbit_eV": null}, "structure": {"cell": {"a": 6.168, "b": 10.386, "c": 7.073, "beta": 105.43}, "sites": [["Cs", "4g", 0, 0.1681, 0], ["Sr", "4h", 0, 0.3368, 0.5], ["Ir", "2c", 0, 0, 0.5], ["O", "4i", 0.2112, 0, 0.3345], ["O", "8j", 0.1833, 0.1357, 0.6582]], "relaxed_in": "r²SCAN", "starting_structure": "a calculated one from the Alexandria database"}, "ground_state": {"method": "r²SCAN", "program": "dft", "energy_above_hull_meV_per_atom": 64, "band_gap_eV": 1.14, "band_gap_with_spin_orbit_eV": 0.91, "magnetic_order": "antiferromagnetic"}, "notes_on_the_results": {"notes": ["HSE06 with spin–orbit coupling isn't set up here for magnets. The change that the coupling makes in r²SCAN would leave a gap of 2.10 eV, but what it does to this partly filled shell there needn't hold in HSE06."]}, "run_times": {"this_property": ["HSE06 single point with band energies (22 atoms, 18 k-points, bands at 8 k-points, spin-polarised): 2.0 min on 16 vCPUs (Intel Xeon)."]}}